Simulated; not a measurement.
{"property": "hyperfine couplings of a paramagnetic defect, as ESR and ENDOR would see them", "host": "α-Al₂O₃", "formula": "Al2O3", "defect": "Hf on a site of Al next to a vacancy of Al", "symbol": "Hf_Al–v_Al", "charge": 2, "spin_S": "2", "method": "Every coupling is calculated by DFT, and not measured, in the plane-wave PAW program VASP 6.6.1 (a patched build), with the tensors as in Szász, Hornos, Marsman and Gali (Phys. Rev. B 88, 075202). Each is under its method's name: the screened hybrid HSE06; DD-PBE0, an unscreened hybrid with a share of 1/ε∞ = 0.322 of exact exchange (with ε∞ from r²SCAN in our DFT code); the meta-GGA r²SCAN; or the GGA PBEsol. With less exact exchange a trapped carrier tends to spread further. The cell has 190 sites, on r²SCAN's lattice from our DFT code, with the Γ point alone, a cutoff of 400 eV and the PAW files Al_GW, Hf_sv and O. The starting structure and the spin came from an earlier search over sites, shapes and spins, in r²SCAN and HSE06 in our DFT code. HSE06 relaxed it at that spin, aiming at forces under 0.05 eV/Å. Each method was then made self-consistent at that one structure and spin, from HSE06's orbitals. The contact term includes VASP's perturbative term for the core's polarisation at O, which VASP finds with a GGA's potential in every method. It leaves out the frozen core's polarisation at Al and Hf. No quadrupole coupling is given for Hf, as the field gradient there depends too much on the PAW file or on spin–orbit coupling. No zero-field splitting is given, since this method can't give one for spins on heavier atoms or on separate anions. The calculation is scalar-relativistic, with no spin–orbit coupling, and so has no g shift and no orbital term. It has no vibrations either. Nuclear spins, moments and abundances are from EasySpin's table, after Stone (IAEA INDC(NDS)-0658 and 0650).", "lab_check": "For nuclei other than transition-metal guests' own, the method passed its check against 73 measured couplings of 45 centres: HSE06's median error in a coupling's size was 7%, with 65 within 30%. DD-PBE0's was 7%, r²SCAN's 10% and PBEsol's 19%. HSE06's median error in 16 measured quadrupole couplings' sizes was 8%, and 58 of 71 centres had the point group of their source's model. Signs weren't checked, and many of the measured values were read from abstracts or from others' tables. Another 8 measured centres have no finished calculation.", "known_error": "In tests in HSE06 on a few centres, the largest coupling of the atom with the most spin changed by up to 7% in a cell twice as large (5 centres, in SiC, AlN, Si₃N₄ and HfO₂), by up to 3% with a higher cutoff and finer grids (9 centres), and by under 1% when relaxed further (10). In the first two of those tests, weaker couplings changed by up to 11% and 6%. All of those were at the Γ point. For five more centres in smaller cells of InGaZnO₄, In₂O₃ and ZnO, three of them at a mean-value point, the higher cutoff and finer grids changed none by over 4%. In narrower gaps the spin reaches further, and the errors are larger: for Se⁺ in Si, in PBEsol, 512 sites on a mesh changed the nearest Si's coupling by about 20%, and a weaker one by over a factor of two. Each PAW file was tested on a few small radicals or free ions, against all-electron X2C in PySCF in the same functional, with the coupling's operator by our own code. Each isotope below has VASP's error in a for the worst test with s-like spin, and for the worst with pure p or d spin, whose a comes from polarisation alone, where there was such a test. Those errors are percentages of the all-electron HSE06 value, and a positive one lies on the side away from zero. With p or d spin, much of r²SCAN's and PBEsol's difference from HSE06 in a is this error in the core's treatment, so b and the atoms' spins compare the functionals more fairly. The field gradients weren't tested in that way. Quadrupole couplings of B, Zn, Ga, Ge and In may be somewhat off. Searching 61 defects again, with three times the random moves, found a lower state at 7 of their 183 stable charges (4%).", "definitions": "Couplings are for H = S·A·I, with the state's whole spin S, and include the sign of the isotope's magnetic moment. The isotropic part a is the contact term. The axial part b is half of the dipolar principal value of largest size, so an axial tensor has a + 2b along its axis and a − b across it. At g = 2, 28.0 MHz splits a line by 1 mT. Vzz is the electric field gradient's principal value of largest size, and η is |Vxx − Vyy|/|Vzz|. In the methods other than HSE06, b and Vzz are from the principal values whose axes lie nearest to HSE06's. An atom's spin is the net spin, in electrons, of all the space that is nearer to it than to any other atom, so a vacancy's is shared among its neighbours. The parts by angular momentum are those within its PAW sphere, which misses much of a diffuse orbital and can take in some of a neighbour's. Places are in Å from the defect's middle. They and the axes are in the Cartesian frame of the primitive cell below. A small v is a vacancy.", "notes": ["Another state, with Sz = 1, was relaxed too, and in HSE06 lies 0.01 eV above this one, which is too close to tell which is the ground state. That one has opposed spins, and so is a mixture of spin states, whose own energies usually lie further apart.", "The quadrupole coupling of Al may be somewhat too small, through its PAW file."], "structure_in_HSE06": {"in_words": "One Hf lies on a 6-fold site of Al, with 6 O at 1.93 to 2.22 Å. A 6-fold site of Al is empty, 2.57 Å from the Hf.", "atoms_as_element_x_y_z_spin": ["Hf -0.01 -1.26 0.26 0.00", "O -0.82 0.19 1.25 0.04", "O 0.79 -0.24 -1.23 0.05", "O 1.78 -1.58 1.11 0.01", "O 1.03 2.79 -1.11 0.82", "O -1.86 1.37 -1.11 0.80", "O -0.95 -2.92 1.08 0.00", "O -1.52 -1.51 -1.16 0.00", "O 1.58 1.31 1.25 0.81", "O 0.78 -2.78 -1.15 0.00", "O -0.85 2.68 1.31 0.72", "O -1.45 3.98 3.19 0.23"]}, "spin_on_all_atoms_by_element": {"HSE06": {"Al": -0.06, "Hf": 0.0, "O": 4.07}, "DD-PBE0": {"Al": -0.07, "Hf": 0.0, "O": 4.07}, "r²SCAN": {"Al": -0.06, "Hf": 0.0, "O": 4.07}, "PBEsol": {"Al": -0.03, "Hf": 0.0, "O": 4.03}}, "isotopes": {"¹⁷⁷Hf": {"I": "7/2", "γ/2π_MHz/T": 1.728, "Q_barn": 3.37, "natural_abundance_percent": 18.6, "tests_on_radicals": {"with pure d spin": "none", "with s-like spin": {"all_electron_a_in_HSE06_MHz": 511, "VASP's_error_percent": {"HSE06": 10, "r²SCAN": 10, "PBEsol": 12}}, "VASP's_error_in_b_in_HSE06_percent": -7}}, "¹⁷O": {"I": "5/2", "γ/2π_MHz/T": -5.774, "Q_barn": -0.0256, "natural_abundance_percent": 0.038, "tests_on_radicals": {"with s-like spin": {"all_electron_a_in_HSE06_MHz": -275, "VASP's_error_percent": {"HSE06": 3, "r²SCAN": 15, "PBEsol": 6}}, "with pure p spin": {"all_electron_a_in_HSE06_MHz": -58.8, "VASP's_error_percent": {"HSE06": 5, "r²SCAN": 69, "PBEsol": 19}}, "VASP's_error_in_b_in_HSE06_percent": 2}}, "²⁷Al": {"I": "5/2", "γ/2π_MHz/T": 11.103, "Q_barn": 0.1466, "natural_abundance_percent": 100.0, "tests_on_radicals": {"with s-like spin": {"all_electron_a_in_HSE06_MHz": 640, "VASP's_error_percent": {"HSE06": -1, "r²SCAN": -5, "PBEsol": 0}}, "with pure p spin": {"all_electron_a_in_HSE06_MHz": -118, "VASP's_error_percent": {"HSE06": 4, "r²SCAN": 11, "PBEsol": -4}}, "VASP's_error_in_b_in_HSE06_percent": 0}}}, "about_the_shells": "No symmetry was imposed on the runs. The approximate point group has those of the crystal's operations that keep the nearby atoms within 0.07 Å (0.2 Å in a flexible network, if its bonds match), and the main spins and their couplings within 15%, in HSE06 or on a mesh if one was run. Spins and tensors are averaged over it, since the supercell and its k-point often have less symmetry than the defect. Where they split like nuclei by more than that, the group found is too low. A shell is the nuclei of one element that lie about as far from the defect's middle and whose principal values match within about 5% of the largest, by symmetry or by chance. Its values are their mean, and its place, neighbours and axis are those of one of them. Only the defect's own atoms, those with the most spin and the most strongly coupled are given, and none that lies nearly as close to the defect's image in the next cell. The values are for one frozen structure, whose spin can be gathered on fewer atoms than ESR finds. A real centre that hops or tunnels between like distortions shows their average, and one on another of the host's sites may differ.", "approximate_point_group": "C1", "shells": [{"nucleus": "¹⁷⁷Hf", "count": 1, "role": "the defect's own", "place_Å": "-0.01 -1.26 0.26", "from_the_nearest_atom_with_the_most_spin_Å": 4.4, "neighbours": "6 O at 1.93 to 2.22 Å", "spin_on_each_atom": {"HSE06": -0.003, "DD-PBE0": -0.003, "r²SCAN": -0.003, "PBEsol": -0.001}, "spin_in_its_sphere_in_HSE06": {"d": -0.003}, "isotropic_a_MHz": {"HSE06": -0.64, "DD-PBE0": -0.72, "r²SCAN": -0.53, "PBEsol": -0.17}, "axial_b_MHz": {"HSE06": 0.07, "DD-PBE0": 0.06, "r²SCAN": 0.13, "PBEsol": 0.22}, "principal_values_in_HSE06_MHz": [-0.76, -0.66, -0.49], "axis_of_b_in_HSE06": "-0.52 0.14 0.85"}, {"nucleus": "¹⁷O", "count": 1, "role": "the one with the most spin in HSE06", "place_Å": "1.03 2.79 -1.11", "neighbours": "3 Al at 1.88 to 1.97 Å", "spin_on_each_atom": {"HSE06": 0.817, "DD-PBE0": 0.847, "r²SCAN": 0.753, "PBEsol": 0.652}, "spin_in_its_sphere_in_HSE06": {"s": 0.013, "p": 0.666}, "isotropic_a_MHz": {"HSE06": -13.3, "DD-PBE0": -14.9, "r²SCAN": -24.4, "PBEsol": -7.53}, "core's_part_of_a_in_HSE06_MHz": 26.4, "axial_b_MHz": {"HSE06": -30.9, "DD-PBE0": -32.0, "r²SCAN": -28.5, "PBEsol": -23.1}, "principal_values_in_HSE06_MHz": [-75.1, 18.1, 17.0], "axis_of_b_in_HSE06": "0.56 0.82 0.07", "quadrupole_coupling_eQVzz/h_MHz": {"HSE06": -13.4, "DD-PBE0": -14.1, "r²SCAN": -12.0, "PBEsol": -9.1}, "η_in_HSE06": 0.2}, {"nucleus": "¹⁷O", "count": 1, "place_Å": "1.58 1.31 1.25", "from_the_nearest_atom_with_the_most_spin_Å": 2.84, "neighbours": "3 Al at 1.90 to 2.05 Å", "spin_on_each_atom": {"HSE06": 0.808, "DD-PBE0": 0.847, "r²SCAN": 0.725, "PBEsol": 0.61}, "spin_in_its_sphere_in_HSE06": {"s": 0.013, "p": 0.659}, "isotropic_a_MHz": {"HSE06": -13.6, "DD-PBE0": -15.2, "r²SCAN": -23.7, "PBEsol": -7.05}, "core's_part_of_a_in_HSE06_MHz": 26.2, "axial_b_MHz": {"HSE06": -30.6, "DD-PBE0": -31.9, "r²SCAN": -27.5, "PBEsol": -22.0}, "principal_values_in_HSE06_MHz": [-74.8, 17.7, 16.4], "axis_of_b_in_HSE06": "0.46 0.39 0.80", "quadrupole_coupling_eQVzz/h_MHz": {"HSE06": -12.9, "DD-PBE0": -13.7, "r²SCAN": -11.1, "PBEsol": -8.17}, "η_in_HSE06": 0.15}, {"nucleus": "¹⁷O", "count": 1, "place_Å": "-1.86 1.37 -1.11", "from_the_nearest_atom_with_the_most_spin_Å": 3.22, "neighbours": "3 Al at 1.89 to 1.96 Å", "spin_on_each_atom": {"HSE06": 0.804, "DD-PBE0": 0.835, "r²SCAN": 0.742, "PBEsol": 0.639}, "spin_in_its_sphere_in_HSE06": {"s": 0.012, "p": 0.657}, "isotropic_a_MHz": {"HSE06": -12.8, "DD-PBE0": -14.4, "r²SCAN": -24.0, "PBEsol": -7.22}, "core's_part_of_a_in_HSE06_MHz": 26.1, "axial_b_MHz": {"HSE06": -30.8, "DD-PBE0": -31.9, "r²SCAN": -28.7, "PBEsol": -24.0}, "principal_values_in_HSE06_MHz": [-74.5, 18.4, 17.6], "axis_of_b_in_HSE06": "0.99 -0.13 -0.03", "quadrupole_coupling_eQVzz/h_MHz": {"HSE06": -13.3, "DD-PBE0": -13.9, "r²SCAN": -12.0, "PBEsol": -9.49}, "η_in_HSE06": 0.24}, {"nucleus": "¹⁷O", "count": 1, "place_Å": "-0.85 2.68 1.32", "from_the_nearest_atom_with_the_most_spin_Å": 3.07, "neighbours": "3 Al at 1.84 to 2.01 Å", "spin_on_each_atom": {"HSE06": 0.716, "DD-PBE0": 0.755, "r²SCAN": 0.656, "PBEsol": 0.575}, "spin_in_its_sphere_in_HSE06": {"s": 0.011, "p": 0.592}, "isotropic_a_MHz": {"HSE06": -12.2, "DD-PBE0": -13.8, "r²SCAN": -21.1, "PBEsol": -6.27}, "core's_part_of_a_in_HSE06_MHz": 23.7, "axial_b_MHz": {"HSE06": -28.2, "DD-PBE0": -29.6, "r²SCAN": -26.0, "PBEsol": -22.1}, "principal_values_in_HSE06_MHz": [-68.6, 16.1, 15.9], "axis_of_b_in_HSE06": "-0.52 0.39 0.76", "quadrupole_coupling_eQVzz/h_MHz": {"HSE06": -11.5, "DD-PBE0": -12.3, "r²SCAN": -10.2, "PBEsol": -8.07}, "η_in_HSE06": 0.28}, {"nucleus": "¹⁷O", "count": 1, "place_Å": "-1.45 3.98 3.19", "from_the_nearest_atom_with_the_most_spin_Å": 5.11, "neighbours": "4 Al at 1.89 to 2.04 Å", "spin_on_each_atom": {"HSE06": 0.229, "DD-PBE0": 0.208, "r²SCAN": 0.237, "PBEsol": 0.238}, "spin_in_its_sphere_in_HSE06": {"s": 0.006, "p": 0.201}, "isotropic_a_MHz": {"HSE06": -9.33, "DD-PBE0": -9.98, "r²SCAN": -11.4, "PBEsol": -6.04}, "core's_part_of_a_in_HSE06_MHz": 8.22, "axial_b_MHz": {"HSE06": -9.83, "DD-PBE0": -9.09, "r²SCAN": -10.0, "PBEsol": -9.65}, "principal_values_in_HSE06_MHz": [-29.0, 0.55, 0.46], "axis_of_b_in_HSE06": "-0.19 0.60 0.78", "quadrupole_coupling_eQVzz/h_MHz": {"HSE06": -2.12, "DD-PBE0": -1.79, "r²SCAN": -2.18, "PBEsol": -2.06}, "η_in_HSE06": 0.53}, {"nucleus": "¹⁷O", "count": 1, "place_Å": "-3.80 2.60 -1.09", "from_the_nearest_atom_with_the_most_spin_Å": 4.84, "neighbours": "4 Al at 1.87 to 1.98 Å", "spin_on_each_atom": {"HSE06": 0.133, "DD-PBE0": 0.12, "r²SCAN": 0.144, "PBEsol": 0.158}, "spin_in_its_sphere_in_HSE06": {"s": 0.005, "p": 0.118}, "isotropic_a_MHz": {"HSE06": -7.43, "DD-PBE0": -7.97, "r²SCAN": -8.56, "PBEsol": -5.12}, "core's_part_of_a_in_HSE06_MHz": 4.8, "axial_b_MHz": {"HSE06": -5.87, "DD-PBE0": -5.38, "r²SCAN": -6.25, "PBEsol": -6.46}, "principal_values_in_HSE06_MHz": [-19.2, -1.63, -1.49], "axis_of_b_in_HSE06": "0.81 -0.57 -0.14", "quadrupole_coupling_eQVzz/h_MHz": {"HSE06": 3.11, "DD-PBE0": 3.01, "r²SCAN": 3.06, "PBEsol": 3.08}, "η_in_HSE06": 0.71}, {"nucleus": "²⁷Al", "count": 2, "place_Å": "2.45 2.64 0.22", "from_the_nearest_atom_with_the_most_spin_Å": 1.95, "neighbours": "6 O at 1.82 to 1.95 Å", "spin_on_each_atom": {"HSE06": -0.009, "DD-PBE0": -0.01, "r²SCAN": -0.01, "PBEsol": -0.007}, "spin_in_its_sphere_in_HSE06": {"s": -0.004, "p": -0.007, "d": -0.001}, "isotropic_a_MHz": {"HSE06": -8.94, "DD-PBE0": -9.22, "r²SCAN": -8.51, "PBEsol": -7.52}, "axial_b_MHz": {"HSE06": -0.35, "DD-PBE0": -0.35, "r²SCAN": -0.3, "PBEsol": -0.3}, "principal_values_in_HSE06_MHz": [-9.64, -8.73, -8.46], "axis_of_b_in_HSE06": "-0.35 0.78 0.52", "quadrupole_coupling_eQVzz/h_MHz": {"HSE06": -3.05, "DD-PBE0": -3.16, "r²SCAN": -2.72, "PBEsol": -2.61}, "η_in_HSE06": 0.86}], "agreement_between_methods": {"about": "Each is against HSE06. The overlap is 1 − Σ|s − s′|/Σ(|s| + |s′|) over all atoms, and is 1 where their spins are the same. The counts and the mean are over the shells above that have a principal value of 5 MHz or more in HSE06, and the mean is of the changes' sizes, in the principal value whose axis lies nearest to that of HSE06's largest.", "DD-PBE0": {"overlap_of_the_atoms'_spins": 0.97, "shells_with_the_same_sign_of_a": "7 of 7", "same_strongest_shell": false, "mean_change_in_the_largest_principal_value_percent": 4}, "r²SCAN": {"overlap_of_the_atoms'_spins": 0.93, "shells_with_the_same_sign_of_a": "7 of 7", "same_strongest_shell": false, "mean_change_in_the_largest_principal_value_percent": 8}, "PBEsol": {"overlap_of_the_atoms'_spins": 0.84, "shells_with_the_same_sign_of_a": "7 of 7", "same_strongest_shell": false, "mean_change_in_the_largest_principal_value_percent": 21}}, "host_crystal": {"space_group": "R-3c", "primitive_cell_Å": ["-4.7596 0.0000 0.0000", "2.3798 -4.1219 0.0000", "-2.3798 1.3740 4.3321"], "supercell_matrix": [[-2, -3, -1], [0, 2, -1], [3, 0, -1]], "nearest_image_Å": 12.7}, "run_times": ["a rough start in PBEsol or PBEsol+U, an HSE06 relaxation, and the couplings in HSE06 and then in the three other methods, in VASP (189 atoms): 5,097 s on 16 vCPUs (AMD EPYC).", "a rough start in PBEsol or PBEsol+U and an HSE06 relaxation of the other state, in VASP (189 atoms): 2,640 s on 16 vCPUs (Intel Xeon)."]}